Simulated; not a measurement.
{"formula": "CoSeO4·H2O", "space_group": "C2/c", "property": "orbital make-up of the electronic states", "method": {"name": "r²SCAN+U (U = 2.3 eV on Co), with Löwdin's projections of the states", "program": "our DFT code", "known_error": "In our tests on eleven compounds of Cr to Ni, VASP's U, which acts on other orbitals than our DFT code's, gave the d states 1 to 9 points more of the valence edge, in one made the lowest empty state another band's, and moved the d states' centre up by up to 0.4 eV and the anion's p down by up to 0.6 in the five where those were compared, while another choice of orbitals often changes a share by 10 to 60% of itself."}, "notes": ["Our DFT code projects the states on free atoms' orbitals, made orthogonal by Löwdin's method, and our own script averages over energy, so counts and shares are approximate.", "A shell's centre is the mean energy of the middle 80% of its filled states, over all its element's atoms, and its marks are the means around their 10% and 90% points. Its count includes its share of the bonds, so a formally empty shell has one too.", "What a shell has below the lowest energy that is counted, as in the 2s bands of N, O and F, is left out, so its count can be short.", "Energies are from the valence-band top, and states are counted down to −12 eV. A shell may have gaps between its marks, so its centre is a mean and needn't be a level. Weight in a distant band can pull a mark far out, and the centre too.", "The U lowers the filled states of the shell that it acts on and raises the empty ones, so these figures depend on its size.", "The shares of the highest filled and the lowest empty state are means over any states that are degenerate with them. Those within 0.3 eV can differ, since a flatter band nearby can outweigh that state.", "The rest of the states lies in shells that aren't named, such as most elements' outer s, or in no orbital, as between the atoms. At the lowest empty state it is so large that the named shells are a poor description. Most metals' empty p shells aren't projected on, so their neighbours' counts and shares take in part of that weight.", "These states are calculated without spin–orbit coupling, which would split Se 4p.", "The remaining notes are on the crystal's structure and ground state.", "In our tests on oxides, the gap in r²SCAN with a U missed measured ones by 0.5 eV on average, and was about as often too wide as too narrow.", "r²SCAN+U can choose the wrong magnetic order, or give one to a crystal that really has none."], "caution": "The crystal's structure or ground state is in some doubt; see the notes after the results.", "values": {"filled_shells": {"Co 3d": {"electrons_per_atom": 7.2, "centre_eV": -2.15, "lower_mark_eV": -5.0, "upper_mark_eV": -0.1}, "H 1s": {"electrons_per_atom": 0.4, "centre_eV": -7.77, "lower_mark_eV": -8.7, "upper_mark_eV": -4.7}, "Se 4p": {"electrons_per_atom": 1.4, "centre_eV": -6.11, "lower_mark_eV": -6.9, "upper_mark_eV": -3.3}, "O 2p": {"electrons_per_atom": 5.0, "centre_eV": -3.46, "lower_mark_eV": -7.4, "upper_mark_eV": -1.1}}, "shares_within_0.3_eV_of_the_valence_band_top_percent": {"Co 3d": 72, "O 2p": 26, "the rest": 1}, "shares_within_0.3_eV_of_the_conduction_band_bottom_percent": {"Co 3d": 69, "O 2p": 10, "H 1s": 2, "Se 4p": 1, "the rest": 19}, "shares_of_the_highest_filled_state_percent": {"Co 3d": 72, "O 2p": 27, "the rest": 1}, "shares_of_the_lowest_empty_state_percent": {"O 2p": 24, "H 1s": 8, "Co 3d": 1, "the rest": 66}}, "structure": {"cell": {"a": 7.064, "b": 8.055, "c": 7.563, "beta": 116.59}, "sites": [["Co", "4c", 0.25, 0.25, 0], ["H", "8f", 0.0792, 0.0473, 0.7013], ["Se", "4e", 0, 0.4133, 0.25], ["O", "4e", 0, 0.8801, 0.25], ["O", "8f", 0.0108, 0.2977, 0.0765], ["O", "8f", 0.2154, 0.4691, 0.8482]], "relaxed_in": "r²SCAN+U (U = 2.3 eV on Co)", "starting_structure": "a calculated one from the Materials Project"}, "ground_state": {"method": "r²SCAN+U", "program": "our DFT code", "energy_above_hull_meV_per_atom": 0, "magnetic_order": "antiferromagnetic"}, "notes_on_the_results": {"notes": ["The remaining notes are on the crystal's structure and ground state.", "The electrons with a U may settle in several states, and this is the lowest that a search found in this cell."]}, "run_times": {"this_property": ["Our DFT code, r²SCAN+U single point with density of states (36 atoms, 48 k-points, 504-point k-mesh for the density of states, spin-polarised): 2.4 min on 16 vCPUs (AMD EPYC)."]}}